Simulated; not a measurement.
{"material": "TaC on AlGaAs₂(001)", "family": "semiconductors under one contact", "design": {"semiconductor": "AlGaAs2", "face": "(001)", "contact": "TaC"}, "name": "TaC on AlGaAs₂(001)", "semiconductor": "AlGaAs2", "semiconductor_face": "(001)", "contact": "TaC", "contact_structure": "rock salt", "contact_space_group": "Fm-3m", "spin": "none, so any magnetic order is left out", "terminating_element": null, "segregated_element": null, "method": "Periodic cells of alternating semiconductor and contact, each with two interfaces and its own orientation of the contact, which takes the strain. The learned potential PET-MAD chose each cell's endings and arrangement. Our DFT code then relaxed all but the semiconductor's middle in r²SCAN (PAW, 480 eV). A barrier joins r²SCAN's Fermi level to the bulk's HSE06 band edges through the electrostatic potential in that middle, with spin–orbit coupling in the valence edge. It and the interface energy are means of the cell's two interfaces. The interface energy is against the bulk semiconductor and the strained contact, whose strain energy is the learned potential's, at the chemical potentials given, which are in the middle of any range that is left free, and against the pure element for any added atoms. That with no reservoir has each cell at the potentials that favour it least, of those that the two crystals allow with the difference between the two mixed elements held as given. A relaxation has settled once its forces are under 0.12 eV/Å and the next step promises under 0.03 eV, or once they are under 0.35 eV/Å and two steps have gained under 0.03 eV.", "check_against_measurements": {"summary": "The calculated electron barriers were compared with 84 published values, for cleanly laid metals and a few silicides on 16 semiconductors, and their difference between two semiconductors under one contact was 0.42 eV off (root mean square), or 0.38 eV without two partly finished cases. Diamond, SiC, GaN and ZnO were then set aside, as their barriers had been 0.6 to 1.2 eV off in separate checks of changing the contact, and on the other eleven it was 0.30 eV off, against 0.58 eV for predicting none, with barriers that were 0.16 eV too low on average, and nearly 0.4 eV on ZnS, ZnTe and CdTe. The difference between two contacts on one III–V crystal was worse than predicting none, and so was that between two nitrides or other such compounds on Si or Ge. On Ge, counting a later comparison, six of the seven contacts that were calculated under 0.35 eV measure 0.49 to 0.60. The ordered alloys, InAs, GaSb, AlSb, AlP, BP, BAs, BeTe, CdSe, the polar faces of CdS, compound contacts on any of these but Si and Ge, hole barriers, interface energies and the effect of changing the face are unchecked.", "properties": {"electron barrier": {"bar": "missed, with an error in a change of 0.42 eV, against a bar of 0.40 and 1.50 for predicting no change, once two partly finished cases are counted", "least_change_taken_as_resolved": "0.45 eV"}}, "failed": {"a barrier's change between two contacts on one III–V crystal": "an error in a change of 0.22 eV, against a bar of 0.40 and 0.17 for predicting no change", "a barrier's change between two nitrides or other such compounds on Si or Ge": "an error in a change of 0.36 eV, against a bar of 0.40 and 0.26 for predicting no change"}}, "notes": ["with one cell, the barrier is that of the arrangement found, and another search could give a different one", "arsenic's chemical potential is against its layers as r²SCAN relaxed them, which lie much further apart than in grey arsenic", "every interface is clean and at 0 K; the search lets the outer 3 to 4 Å of each crystal mix, which for a reactive metal can take up most or all of the contact, as that may be only 11 Å thick", "the search is short and can miss the lowest arrangement, and the barriers have no image lowering or band bending", "the k-mesh is shifted to leave out the zone's centre, so states at a band's very edge aren't sampled; a negative barrier means that the Fermi level lies in the band, and its size is rough", "VASP supplied the band edges' small steps from the k-mesh to the true extrema, and the spin–orbit shift", "the two mixed elements' chemical potentials differ as the energies of formation of AlAs and GaAs do, or as nearly as the contact allows", "AlGaAs₂ is an ordered crystal, which stands for the alloy with equal parts", "a parent compound's calculated gap is 0.2 to 0.4 eV too narrow, so this crystal's is probably narrower than the real alloy's"], "caution": "Some of these results are doubtful; see the notes after them.", "electron_barrier_eV": 0.47, "hole_barrier_eV": 1.26, "hse06_band_gap_eV": 1.74, "interface_energy_J_per_m2": 1.34, "interface_energy_with_no_reservoir_J_per_m2": 2.18, "values_are": "means over the cells", "cells_without_a_result": 0, "barrier_standard_error_eV": 0.14, "barrier_standard_error_is": "from the 0.14 eV by which such a contact's cells usually scatter", "chemical_potentials_against_the_elements_eV": {"Al": -0.79, "Ga": -0.45, "As": -0.45, "Ta": -0.74, "C": -0.74}, "cells": [{"contact_face": "(111)", "contact_strains_percent": [3.9, -0.0], "area_angstrom2": 80.6, "formula": "C45Al21As46Ga21Ta54", "electron_barrier_eV": 0.47, "hole_barrier_eV": 1.26, "interface_energy_J_per_m2": 1.34, "rough_electron_barriers_at_the_semiconductors_upper_and_lower_faces_from_the_field_in_its_middle_eV": [0.4, 0.55], "k_mesh": [6, 2, 1], "largest_force_eV_per_angstrom": 0.093, "relaxation_settled": true, "thickest_mixed_layer_angstrom": 0.0, "contact_atoms": 99, "contact_atoms_over_3.6_angstrom_from_the_semiconductors": 67, "structure_from_the_learned_potential": {"lattice_angstrom": [[4.015, 4.015, 0.0], [-12.044, 8.029, 0.0], [-3.533, 0.215, 39.074]], "species": ["Ta", "Ta", "Ta", "Ta", "Ta", "Ta", "Ta", "Ta", "Ta", "C", "C", "C", "C", "C", "C", "C", "C", "C", "Ta", "Ta", "Ta", "Ta", "Ta", "Ta", "Ta", "Ta", "Ta", "As", "As", "As", "As", "As", "As", "Al", "Al", "Al", "Al", "Al", "As", "As", "As", "As", "As", "Ga", "Ga", "Ga", "Ga", "Ga", "As", "As", "As", "As", "As", "Al", "Al", "Al", "Al", "Al", "As", "As", "As", "As", "As", "Ga", "Ga", "Ga", "Ga", "Ga", "As", "As", "As", "As", "As", "Al", "Al", "Al", "Al", "Al", "As", "As", "As", "As", "As", "Ga", "Ga", "Ga", "Ga", "Ga", "As", "As", "As", "As", "As", "Al", "Al", "Al", "Al", "Al", "As", "As", "As", "As", "As", "Ga", "Ga", "Ga", "Ga", "Ga", "Al", "Ga", "As", "As", "As", "As", "As", "Ta", "Ta", "Ta", "Ta", "Ta", "Ta", "Ta", "Ta", "Ta", "C", "C", "C", "C", "C", "C", "C", "C", "C", "Ta", "Ta", "Ta", "Ta", "Ta", "Ta", "Ta", "Ta", "Ta", "C", "C", "C", "C", "C", "C", "C", "C", "C", "Ta", "Ta", "Ta", "Ta", "Ta", "Ta", "Ta", "Ta", "Ta", "C", "C", "C", "C", "C", "C", "C", "C", "C", "Ta", "Ta", "Ta", "Ta", "Ta", "Ta", "Ta", "Ta", "Ta", "C", "C", "C", "C", "C", "C", "C", "C", "C"], "cartesian_positions_angstrom": [[-7.246, 8.904, -15.909], [0.299, 5.309, -15.895], [-0.585, 2.148, -15.899], [-10.377, 8.002, -15.895], [-4.971, 6.63, -15.872], [2.586, 3.051, -15.877], [-1.846, 7.548, -15.865], [-2.811, 4.418, -15.838], [-8.133, 5.764, -15.832], [2.09, 4.82, -14.661], [-1.034, 3.954, -14.613], [-5.446, 8.466, -14.61], [-8.595, 7.564, -14.602], [1.217, 1.754, -14.603], [-6.292, 5.301, -14.588], [-7.691, 10.686, -14.577], [-3.188, 6.208, -14.559], [-4.091, 3.066, -14.552], [-6.725, 7.159, -13.555], [0.766, 3.547, -13.543], [-2.299, 2.581, -13.503], [-3.628, 7.968, -13.462], [-9.014, 9.278, -13.462], [-1.421, 5.761, -13.446], [-0.119, 0.429, -13.453], [-5.967, 10.264, -13.453], [-4.534, 4.863, -13.347], [-5.014, 6.869, -11.636], [-7.251, 8.757, -11.602], [-10.465, 8.22, -11.468], [-2.339, 4.138, -11.451], [-1.955, 7.738, -11.432], [2.084, 4.13, -11.42], [-6.106, 10.221, -10.048], [-2.02, 2.088, -9.992], [2.058, 2.127, -9.965], [-1.996, 5.923, -9.829], [-5.897, 5.642, -9.813], [-8.049, 6.012, -8.68], [0.006, 2.078, -8.591], [0.042, 6.02, -8.508], [-8.025, 10.117, -8.506], [-3.966, 5.929, -8.378], [-8.028, 8.037, -7.164], [-4.057, 8.052, -7.12], [-0.012, 0.071, -7.098], [0.028, 4.011, -7.091], [-3.989, 3.953, -6.981], [-10.025, 8.035, -5.708], [-2.042, 8.03, -5.676], [-6.046, 8.028, -5.699], [2.015, 4.024, -5.667], [-1.961, 4.001, -5.644], [-6.022, 10.037, -4.256], [-2.007, 6.022, -4.256], [-6.022, 6.022, -4.256], [-10.037, 10.037, -4.256], [-2.007, 2.007, -4.256], [-8.029, 6.022, -2.844], [0.0, 6.022, -2.844], [-4.015, 6.022, -2.844], [-8.029, 10.037, -2.844], [0.0, 2.007, -2.844], [-8.029, 8.029, -1.422], [-4.015, 4.015, -1.422], [-4.015, 8.029, -1.422], [0.0, 0.0, -1.422], [0.0, 4.015, -1.422], [-10.037, 8.029, 0.0], [-2.007, 8.029, 0.0], [-6.022, 8.029, 0.0], [2.007, 4.015, 0.0], [-2.007, 4.015, 0.0], [-6.022, 10.037, 1.411], [-2.007, 6.022, 1.411], [-6.022, 6.022, 1.411], [-10.037, 10.037, 1.411], [-2.007, 2.007, 1.411], [-8.029, 6.022, 2.822], [0.0, 6.022, 2.822], [-4.015, 6.022, 2.822], [-8.029, 10.037, 2.822], [0.0, 2.007, 2.822], [-8.029, 8.029, 4.245], [-4.015, 4.015, 4.245], [-4.015, 8.029, 4.245], [0.0, 0.0, 4.245], [0.0, 4.015, 4.245], [-10.019, 7.969, 5.638], [-2.027, 8.058, 5.743], [-6.004, 8.003, 5.742], [2.006, 4.011, 5.674], [-2.021, 4.069, 5.643], [-9.925, 9.969, 6.989], [-2.131, 2.067, 6.989], [-2.011, 6.023, 7.116], [-6.031, 10.035, 7.114], [-6.042, 6.026, 7.235], [-0.007, 1.954, 8.083], [-3.924, 5.76, 8.616], [-8.142, 6.253, 8.623], [-0.038, 6.085, 8.597], [-8.0, 9.92, 8.607], [-3.988, 7.998, 9.421], [0.183, 3.836, 9.474], [3.872, 4.103, 9.537], [-3.403, 5.273, 11.07], [-0.187, 6.565, 11.047], [-8.546, 6.746, 11.074], [-7.677, 9.534, 11.076], [1.988, 4.144, 11.171], [-1.459, 3.443, 11.192], [-5.69, 7.759, 11.223], [-6.418, 4.475, 11.273], [-10.7, 8.878, 11.275], [0.727, 2.726, 13.082], [-2.4, 1.876, 13.126], [-8.184, 11.649, 13.131], [-6.841, 6.319, 13.174], [-3.767, 7.218, 13.178], [-9.069, 8.496, 13.197], [-4.672, 4.105, 13.206], [-5.928, 9.45, 13.228], [-1.51, 5.036, 13.222], [-0.612, 1.402, 14.246], [-9.543, 10.325, 14.258], [0.286, 4.544, 14.271], [-2.829, 3.678, 14.307], [-4.163, 8.998, 14.339], [-10.423, 7.225, 14.325], [-5.076, 5.884, 14.343], [-7.267, 8.117, 14.342], [-1.962, 6.806, 14.344], [2.07, 4.098, 15.538], [-1.026, 3.196, 15.548], [-10.872, 9.025, 15.55], [-7.757, 9.912, 15.576], [-0.127, 6.347, 15.578], [-6.402, 4.559, 15.609], [-8.614, 6.784, 15.605], [-3.279, 5.448, 15.605], [-5.502, 7.668, 15.624], [0.76, 2.784, 16.846], [-8.173, 11.71, 16.847], [-1.467, 5.002, 16.847], [-2.356, 1.882, 16.842], [-3.705, 7.242, 16.884], [-4.596, 4.113, 16.869], [-5.948, 9.479, 16.86], [-6.832, 6.355, 16.883], [-9.072, 8.586, 16.852], [-2.796, 3.678, 18.141], [0.325, 4.575, 18.133], [-5.034, 5.91, 18.16], [-1.906, 6.798, 18.151], [-7.267, 8.155, 18.151], [-4.147, 9.041, 18.159], [-9.49, 10.378, 18.136], [-10.385, 7.258, 18.142], [-0.568, 1.454, 18.134], [-0.999, 3.25, 19.383], [2.125, 4.144, 19.384], [-3.236, 5.474, 19.391], [-0.11, 6.369, 19.386], [-5.475, 7.717, 19.394], [-6.366, 4.585, 19.394], [-7.694, 9.949, 19.388], [-8.593, 6.828, 19.393], [-10.81, 9.052, 19.387], [-4.565, 4.148, 20.627], [-1.44, 5.041, 20.622], [-6.792, 6.391, 20.641], [-3.675, 7.274, 20.634], [-9.009, 8.62, 20.637], [-5.903, 9.52, 20.644], [0.798, 2.816, 20.626], [-8.119, 11.736, 20.632], [-2.329, 1.926, 20.626], [-2.772, 3.716, 21.917], [0.353, 4.605, 21.905], [-5.015, 5.942, 21.919], [-1.89, 6.845, 21.916], [-7.204, 8.195, 21.934], [-4.099, 9.075, 21.917], [-9.44, 10.423, 21.92], [-10.328, 7.303, 21.926], [-0.534, 1.486, 21.903]]}, "structure_relaxed_in_r2scan": {"lattice_angstrom": [[4.015, 4.015, 0.0], [-12.044, 8.029, 0.0], [-3.497, 0.103, 39.153]], "species": ["Ta", "Ta", "Ta", "Ta", "Ta", "Ta", "Ta", "Ta", "Ta", "C", "C", "C", "C", "C", "C", "C", "C", "C", "Ta", "Ta", "Ta", "Ta", "Ta", "Ta", "Ta", "Ta", "Ta", "As", "As", "As", "As", "As", "As", "Al", "Al", "Al", "Al", "Al", "As", "As", "As", "As", "As", "Ga", "Ga", "Ga", "Ga", "Ga", "As", "As", "As", "As", "As", "Al", "Al", "Al", "Al", "Al", "As", "As", "As", "As", "As", "Ga", "Ga", "Ga", "Ga", "Ga", "As", "As", "As", "As", "As", "Al", "Al", "Al", "Al", "Al", "As", "As", "As", "As", "As", "Ga", "Ga", "Ga", "Ga", "Ga", "As", "As", "As", "As", "As", "Al", "Al", "Al", "Al", "Al", "As", "As", "As", "As", "As", "Ga", "Ga", "Ga", "Ga", "Ga", "Al", "Ga", "As", "As", "As", "As", "As", "Ta", "Ta", "Ta", "Ta", "Ta", "Ta", "Ta", "Ta", "Ta", "C", "C", "C", "C", "C", "C", "C", "C", "C", "Ta", "Ta", "Ta", "Ta", "Ta", "Ta", "Ta", "Ta", "Ta", "C", "C", "C", "C", "C", "C", "C", "C", "C", "Ta", "Ta", "Ta", "Ta", "Ta", "Ta", "Ta", "Ta", "Ta", "C", "C", "C", "C", "C", "C", "C", "C", "C", "Ta", "Ta", "Ta", "Ta", "Ta", "Ta", "Ta", "Ta", "Ta", "C", "C", "C", "C", "C", "C", "C", "C", "C"], "cartesian_positions_angstrom": [[-7.26, 8.868, -15.878], [0.28, 5.255, -15.898], [-0.628, 2.093, -15.857], [-10.424, 7.941, -15.837], [-5.013, 6.614, -15.829], [2.535, 2.998, -15.806], [-1.88, 7.542, -15.861], [-2.826, 4.378, -15.752], [-8.177, 5.716, -15.77], [2.052, 4.771, -14.612], [-1.057, 3.909, -14.569], [-5.494, 8.417, -14.57], [-8.636, 7.53, -14.572], [1.154, 1.699, -14.567], [-6.336, 5.277, -14.579], [-7.716, 10.625, -14.554], [-3.214, 6.171, -14.513], [-4.11, 3.02, -14.551], [-6.784, 7.089, -13.488], [0.732, 3.494, -13.476], [-2.37, 2.499, -13.415], [-3.651, 7.939, -13.42], [-9.072, 9.226, -13.43], [-1.42, 5.74, -13.41], [-0.159, 0.348, -13.41], [-6.004, 10.18, -13.362], [-4.599, 4.825, -13.34], [-5.035, 6.83, -11.619], [-7.348, 8.685, -11.546], [-10.53, 8.218, -11.43], [-2.406, 4.143, -11.429], [-1.974, 7.73, -11.4], [2.015, 4.11, -11.342], [-6.045, 10.175, -10.133], [-2.026, 2.098, -9.997], [2.058, 2.093, -9.953], [-2.008, 5.908, -9.819], [-5.934, 5.624, -9.792], [-8.062, 6.009, -8.637], [-0.001, 2.073, -8.566], [0.034, 6.019, -8.49], [-7.981, 10.101, -8.529], [-3.98, 5.934, -8.364], [-8.029, 8.05, -7.159], [-4.06, 8.049, -7.104], [-0.016, 0.049, -7.114], [0.023, 4.008, -7.084], [-3.996, 3.953, -6.981], [-10.031, 8.039, -5.698], [-2.044, 8.027, -5.66], [-6.05, 8.027, -5.679], [2.016, 4.021, -5.66], [-1.968, 4.003, -5.632], [-6.022, 10.037, -4.256], [-2.007, 6.022, -4.256], [-6.022, 6.022, -4.256], [-10.037, 10.037, -4.256], [-2.007, 2.007, -4.256], [-8.029, 6.022, -2.844], [0.0, 6.022, -2.844], [-4.015, 6.022, -2.844], [-8.029, 10.037, -2.844], [0.0, 2.007, -2.844], [-8.029, 8.029, -1.422], [-4.015, 4.015, -1.422], [-4.015, 8.029, -1.422], [0.0, 0.0, -1.422], [0.0, 4.015, -1.422], [-10.037, 8.029, 0.0], [-2.007, 8.029, 0.0], [-6.022, 8.029, 0.0], [2.007, 4.015, 0.0], [-2.007, 4.015, 0.0], [-6.022, 10.037, 1.411], [-2.007, 6.022, 1.411], [-6.022, 6.022, 1.411], [-10.037, 10.037, 1.411], [-2.007, 2.007, 1.411], [-8.029, 6.022, 2.822], [0.0, 6.022, 2.822], [-4.015, 6.022, 2.822], [-8.029, 10.037, 2.822], [0.0, 2.007, 2.822], [-8.029, 8.029, 4.245], [-4.015, 4.015, 4.245], [-4.015, 8.029, 4.245], [0.0, 0.0, 4.245], [0.0, 4.015, 4.245], [-10.02, 7.972, 5.636], [-2.023, 8.049, 5.712], [-6.014, 8.025, 5.707], [2.004, 4.004, 5.66], [-2.014, 4.064, 5.63], [-9.935, 9.971, 7.01], [-2.115, 2.057, 6.993], [-2.03, 6.019, 7.12], [-6.05, 10.04, 7.137], [-6.014, 6.04, 7.179], [-0.007, 1.921, 8.128], [-3.969, 5.762, 8.565], [-8.092, 6.236, 8.565], [-0.021, 6.08, 8.549], [-8.018, 9.912, 8.61], [-3.955, 7.996, 9.411], [0.166, 3.848, 9.476], [3.86, 4.065, 9.627], [-3.434, 5.353, 11.089], [0.053, 6.544, 11.018], [-8.221, 6.812, 11.012], [-7.687, 9.525, 11.114], [1.943, 4.11, 11.184], [-1.616, 3.618, 11.057], [-5.685, 7.777, 11.186], [-6.357, 4.386, 11.264], [-10.662, 8.898, 11.28], [0.898, 2.629, 13.157], [-2.31, 1.795, 13.16], [-8.089, 11.656, 13.12], [-6.718, 6.214, 13.209], [-3.684, 7.177, 13.171], [-9.007, 8.414, 13.202], [-4.618, 4.029, 13.214], [-5.852, 9.365, 13.257], [-1.431, 4.929, 13.278], [-0.516, 1.338, 14.331], [-9.445, 10.257, 14.318], [0.379, 4.491, 14.301], [-2.765, 3.596, 14.342], [-4.091, 8.938, 14.383], [-10.346, 7.136, 14.352], [-4.98, 5.808, 14.391], [-7.189, 8.042, 14.365], [-1.881, 6.698, 14.371], [2.142, 4.052, 15.57], [-0.938, 3.13, 15.546], [-10.8, 8.907, 15.616], [-7.678, 9.845, 15.571], [-0.041, 6.292, 15.633], [-6.338, 4.45, 15.606], [-8.521, 6.722, 15.625], [-3.198, 5.376, 15.607], [-5.435, 7.608, 15.651], [0.824, 2.68, 16.897], [-8.106, 11.618, 16.9], [-1.411, 4.912, 16.909], [-2.299, 1.792, 16.903], [-3.645, 7.15, 16.932], [-4.538, 4.023, 16.918], [-5.882, 9.379, 16.919], [-6.763, 6.256, 16.929], [-9.0, 8.488, 16.906], [-2.738, 3.566, 18.217], [0.342, 4.442, 18.22], [-4.987, 5.787, 18.218], [-1.865, 6.707, 18.237], [-7.228, 8.064, 18.247], [-4.074, 8.944, 18.233], [-9.41, 10.27, 18.195], [-10.348, 7.107, 18.231], [-0.535, 1.356, 18.207], [-0.962, 3.121, 19.456], [2.164, 4.024, 19.456], [-3.197, 5.361, 19.463], [-0.069, 6.25, 19.463], [-5.428, 7.594, 19.467], [-6.322, 4.475, 19.461], [-7.659, 9.843, 19.466], [-8.534, 6.702, 19.477], [-10.777, 8.939, 19.459], [-4.552, 4.016, 20.704], [-1.398, 4.893, 20.682], [-6.755, 6.22, 20.741], [-3.619, 7.172, 20.713], [-8.947, 8.507, 20.692], [-5.893, 9.408, 20.71], [0.812, 2.711, 20.703], [-8.106, 11.58, 20.725], [-2.284, 1.823, 20.697], [-2.755, 3.575, 22.011], [0.373, 4.465, 22.006], [-4.984, 5.817, 22.02], [-1.862, 6.701, 22.014], [-7.189, 8.057, 22.027], [-4.08, 8.943, 22.027], [-9.428, 10.282, 22.014], [-10.313, 7.167, 22.027], [-0.52, 1.34, 22.004]]}}], "notes_on_the_results": {"notes": ["in cell 1 the two interfaces together are rich in the semiconductor's anions, as the search could choose among a face's endings and add atoms; a real contact with fewer to draw on could have another barrier", "the search could add or remove atoms at the chemical potentials given, as if from a reservoir, and the interface energy includes what that gained; had the two crystals been their only source, with pure elements left over or the alloy's proportions shifted, the same cells would give 2.18 J/m², or less if those elements reacted in turn", "along (001) this ordered alloy is a stack of pure planes, and the search tried only three of each face's four endings, so which parent compound's layer meets the contact, and a surplus of up to a plane, may come from that limit or from only a slight preference"]}, "run_times": ["structure search with the learned potential PET-MAD, 6 runs (106 to 235 atoms): 349 to 1,003 s each on 16 vCPUs (AMD EPYC, Intel Xeon).", "r²SCAN relaxation in our DFT code (187 atoms): 848 s on 16 vCPUs (AMD EPYC).", "r²SCAN single point in our DFT code (187 atoms): 581 s on 60 vCPUs (Intel Xeon)."]}